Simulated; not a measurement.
{"formula": "YPSe2S2", "space_group": "P-1", "property": "Bader charges", "method": {"name": "r²SCAN+rVV10, with Bader's analysis of the density", "program": "our DFT code", "known_error": "In our tests on over 100 crystals, our DFT code's and VASP's mean charges of an element differed by 0.01 e in the median, and by about 0.3 e at most, in perchlorates, where our DFT code's match a calculation with all the electrons."}, "notes": ["A Bader charge is not an oxidation state: in a salt it's usually smaller, and in an alloy it also counts how the atoms share the space.", "Our own script averages the atoms' charges, and gives any maximum of the density on a bond between two like atoms of a non-metal or metalloid to those atoms.", "The remaining notes are on the crystal's structure and ground state.", "The gap in r²SCAN+rVV10 is typically 20 to 30% too narrow, by our tests."], "values": {"mean_charges_e": {"Y": 2.0, "P": 1.09, "Se": -0.65, "S": -0.9}, "mean_basin_volumes_Å3": {"Y": 15.1, "P": 12.0, "Se": 32.0, "S": 29.2}}, "structure": {"cell": {"a": 6.524, "b": 6.733, "c": 6.853, "alpha": 86.01, "beta": 87.14, "gamma": 84.84}, "sites": [["Y", "2i", 0.2068, 0.2064, 0.0664], ["P", "2i", 0.3038, 0.7627, 0.795], ["Se", "2i", 0.1081, 0.5202, 0.7451], ["Se", "2i", 0.3777, 0.764, 0.1093], ["S", "2i", 0.1016, 0.0125, 0.7414], ["S", "2i", 0.4393, 0.2474, 0.3778]], "relaxed_in": "r²SCAN+rVV10", "starting_structure": "a calculated one from the Open Quantum Materials Database"}, "ground_state": {"method": "r²SCAN+rVV10", "program": "our DFT code", "energy_above_hull_meV_per_atom": 4, "magnetic_order": "none"}, "run_times": {"this_property": ["Our DFT code, r²SCAN+rVV10 single point with Bader charges (12 atoms, 144 k-points): 15 s on 16 vCPUs (AMD EPYC)."]}}